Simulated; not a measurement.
{"formula": "C16H12MnN2O4", "space_group": "P-1", "property": "surface energy and band edges", "of": {"face": "(0 1 0)", "termination": "half a plane of H, with half a plane of H at 0.28 Å and C at 0.73 Å beneath it as cut"}, "method": {"name": "r²SCAN+rVV10 on a slab, with HSE06 for the band edges that are marked so", "program": "dft", "known_error": "Magnets with a gap are untested, and on ten faces of other crystals ionisation energies were on average 0.8 eV too low in r²SCAN and 0.4 eV off in HSE06, and up to 1.7 and 1.1 too low."}, "notes": ["The slab was started in the crystal's magnetic order, and no other was tried at the face.", "Layers, chains or molecules can stay where the learned potential left them, with forces under the limit, so the outer atoms' moves are unsure.", "The moments are sizes, for each element's outermost atoms, however deep those lie. Each is within a sphere whose radius is about 0.4 of its atom's shortest bond, so a change in that bond at the face changes the value by that alone.", "The cut isn't flat, but goes round some atoms.", "The cut breaks no bond between nearest neighbours.", "The slab's atoms weren't shaken in DFT, so any distortion that orders the orbitals at the face may have been missed. In our tests with a U on six faces whose ions have a choice of orbitals, shaking lowered two surface energies, by 12 and 23%.", "The slab is bare and stoichiometric. A learned potential (PET-OMat) chose its cut and starting positions, from which r²SCAN+rVV10 relaxed it, with its middle held. A reconstruction may have been missed.", "The remaining notes are on the crystal's structure and ground state.", "Without a U, the gap in r²SCAN+rVV10 of a compound with moments on an open d shell can be several times too narrow.", "r²SCAN+rVV10 can choose the wrong magnetic order, or give one to a crystal that really has none."], "structure": {"cell": {"a": 4.914, "b": 7.838, "c": 9.495, "alpha": 69.05, "beta": 79.76, "gamma": 74.23}, "sites": [["N", "2i", 0.0412, 0.8127, 0.8503], ["H", "2i", 0.0746, 0.5218, 0.5915], ["H", "2i", 0.136, 0.7397, 0.3512], ["H", "2i", 0.2514, 0.5176, 0.1716], ["H", "2i", 0.2754, 0.3137, 0.0172], ["H", "2i", 0.3557, 0.9262, 0.7035], ["H", "2i", 0.3944, 0.1827, 0.5214], ["Mn", "1a", 0, 0, 0], ["C", "2i", 0.059, 0.607, 0.6619], ["C", "2i", 0.1216, 0.415, 0.2068], ["C", "2i", 0.1286, 0.3068, 0.1175], ["C", "2i", 0.2203, 0.8297, 0.7248], ["C", "2i", 0.2317, 0.7355, 0.623], ["C", "2i", 0.3385, 0.7696, 0.3529], ["C", "2i", 0.4111, 0.7751, 0.4806], ["C", "2i", 0.5027, 0.8167, 0.2027], ["O", "2i", 0.2487, 0.1601, 0.8092], ["O", "2i", 0.3783, 0.8282, 0.0924]], "relaxed_in": "r²SCAN+rVV10", "starting_structure": "a measured one from the Crystallography Open Database", "slab": {"atoms": 210, "thickness_A": 21.4, "surface_cell": {"a": 9.49, "b": 9.83, "gamma": 100.2}}}, "values": {"surface_energy_J_per_m2": 0.13, "cleavage_energy_meV_per_A2": 16.3, "ionisation_energy_eV": 4.0, "electron_affinity_eV": 2.84, "ionisation_energy_hse06_eV": 5.13, "electron_affinity_hse06_eV": 2.47, "gap_at_face_eV": 1.16, "tensile_surface_stress_averaged_over_directions_N_per_m": 0.2, "outer_atoms_move_out_from_slab_middle_A": {"H": 0.02}, "moment_within_spheres_of_topmost_atoms_μB": {"Mn": 4.13}, "their_moment_within_spheres_in_the_crystal_μB": {"Mn": 4.14}}, "ground_state": {"method": "r²SCAN+rVV10", "program": "dft", "energy_above_hull_meV_per_atom": 219, "magnetic_order": "antiferromagnetic"}, "notes_on_the_results": {"notes": ["The remaining notes are on the crystal's structure and ground state.", "Its volume ends 5% smaller than in the measured structure from which it began. The calculation leaves out thermal and zero-point expansion."]}, "run_times": {"this_property": ["The learned potential PET-OMat, first guess at the structure, which DFT may not use (70 atoms): 37 s on 4 vCPUs (AMD EPYC).", "The learned potential PET-OMat, screening and relaxations of candidate slabs, 6 runs: from 9 s (at most 96 atoms) to 13 min (at most 200 atoms, 1 face) on 16 vCPUs (AMD EPYC), summing to 35 min.", "r²SCAN+rVV10 relaxation in a fixed cell, 6 runs (4 k-points, spin-polarised, cell with vacuum): from 2.5 min (140 atoms, 11 steps) to 6.1 min (210 atoms, 11 steps) on 16 vCPUs, summing to 23 min.", "r²SCAN+rVV10 single point, 11 runs (spin-polarised): from 19 s (70 atoms, 24 k-points) to 2.2 min (210 atoms, 6 k-points, cell with vacuum) on 16 vCPUs (AMD EPYC), summing to 12 min.", "r²SCAN+rVV10 single point (70 atoms, 36 k-points, spin-polarised): 21 s on 16 vCPUs (AMD EPYC).", "r²SCAN+rVV10 single point with band energies, 4 runs (spin-polarised): from 13 s (70 atoms, 12 k-points, bands at 1 k-point) to 5.8 min (210 atoms, 6 k-points, bands at 17 k-points, cell with vacuum) on 16 vCPUs (AMD EPYC), summing to 12 min.", "HSE06 single point with band energies (70 atoms, 12 k-points, bands at 2 k-points, spin-polarised): 51 s on 32 vCPUs (AMD EPYC).", "HSE06 single point, 3 runs (140 atoms, 4 k-points, spin-polarised, cell with vacuum): 4.9 to 5.9 min each on 16 vCPUs, summing to 17 min.", "Together these used 27 vCPU-hours.", "These runs were for 3 cuts of its faces together."]}}